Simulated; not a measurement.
{"series": "elimination from an adsorbed fragment, as the site changes (reaction: GeH₂* → Ge* + H₂(g); crystal: Ge; face: (001)-2×1; cover of the other sites: none)", "what_changes": "the site", "about": "These values are gathered from the members' own records, and the series may have further members that aren't given here. A pair of members is compared in the methods that have both. The methods disagree on it if two put it in opposite orders, each by more than any stated margin, and it's otherwise too close to tell if one is within that margin. Signs are counted likewise. A percentage is null where the mean size is within the margin. Agreement between methods doesn't show that they're right.", "quantities": [{"quantity": "the barrier from the lowest earlier minimum on the surface to the saddle, in eV", "methods_and_checks": ["Plane-wave PAW DFT on slabs in the DFT code, with no zero-point terms. A learned potential proposed the structures, r²SCAN+rVV10 converged them, and any other method is a single point on those. This sort of step hasn't been checked against measurements. Where 17 of our saddles' energies from the gas were set against experiments, mostly for small molecules on silicon and metals, r²SCAN+rVV10 was off by 0.38 eV on average (70% of their mean size), and too low in 16. On the same structures the error was 0.30 eV (55%) in rev-vdW-DF2, 0.28 eV (51%) in RPBE. RPBE has no dispersion term, so can put a state that dispersion binds, as it does a large adsorbed molecule, far too high. The methods' agreement is therefore also counted without it."], "members": [{"member": "bridging neighbouring atoms of two dimers in one row (Ge and Ge)", "note": "Its own record lists a doubt. In its lowest product a fragment is also bonded to a further atom of the surface, and other members may have missed such a form.", "r²SCAN+rVV10": 1.39, "HSE06-D3(BJ)": 1.4, "rev-vdW-DF2": 1.19, "RPBE": 1.24}, {"member": "bridging the two atoms of one dimer (Ge and Ge)", "note": "Its own record lists a doubt.", "r²SCAN+rVV10": 1.1, "HSE06-D3(BJ)": 1.1, "rev-vdW-DF2": 0.9, "RPBE": 0.95}], "agreement": {"margin": 0.03, "all methods but RPBE": {"on_each_member's_sign": {"agree": 2, "disagree": 0}, "on_each_pair's_order": {"agree": 1, "disagree": 0}}, "all methods": {"on_each_member's_sign": {"agree": 2, "disagree": 0}, "on_each_pair's_order": {"agree": 1, "disagree": 0}}, "HSE06-D3(BJ) against r²SCAN+rVV10": {"on_each_member's_sign": {"agree": 2, "disagree": 0}, "on_each_pair's_order": {"agree": 1, "disagree": 0}, "mean_difference": 0.005, "mean_absolute_difference_as_percent_of_the_mean_size": 0.4, "mean_absolute_difference_in_changes_between_members_as_percent_of_their_mean_size": 3.4}, "rev-vdW-DF2 against r²SCAN+rVV10": {"on_each_member's_sign": {"agree": 2, "disagree": 0}, "on_each_pair's_order": {"agree": 1, "disagree": 0}, "mean_difference": -0.2, "mean_absolute_difference_as_percent_of_the_mean_size": 16.1, "mean_absolute_difference_in_changes_between_members_as_percent_of_their_mean_size": 0.0}, "RPBE against r²SCAN+rVV10": {"on_each_member's_sign": {"agree": 2, "disagree": 0}, "on_each_pair's_order": {"agree": 1, "disagree": 0}, "mean_difference": -0.15, "mean_absolute_difference_as_percent_of_the_mean_size": 12.0, "mean_absolute_difference_in_changes_between_members_as_percent_of_their_mean_size": 0.0}}}, {"quantity": "the largest rise on the whole way from the reactants to the products, any desorption included, in eV", "methods_and_checks": ["Plane-wave PAW DFT on slabs in the DFT code, with no zero-point terms. A learned potential proposed the structures, r²SCAN+rVV10 converged them, and any other method is a single point on those. This sort of step hasn't been checked against measurements. Where 17 of our saddles' energies from the gas were set against experiments, mostly for small molecules on silicon and metals, r²SCAN+rVV10 was off by 0.38 eV on average (70% of their mean size), and too low in 16. On the same structures the error was 0.30 eV (55%) in rev-vdW-DF2, 0.28 eV (51%) in RPBE. RPBE has no dispersion term, so can put a state that dispersion binds, as it does a large adsorbed molecule, far too high. The methods' agreement is therefore also counted without it."], "members": [{"member": "bridging neighbouring atoms of two dimers in one row (Ge and Ge)", "note": "Its own record lists a doubt. In its lowest product a fragment is also bonded to a further atom of the surface, and other members may have missed such a form.", "r²SCAN+rVV10": 1.39, "HSE06-D3(BJ)": 1.4, "rev-vdW-DF2": 1.19, "RPBE": 1.24}, {"member": "bridging the two atoms of one dimer (Ge and Ge)", "note": "Its own record lists a doubt.", "r²SCAN+rVV10": 1.1, "HSE06-D3(BJ)": 1.1, "rev-vdW-DF2": 0.9, "RPBE": 0.95}], "agreement": {"margin": 0.03, "all methods but RPBE": {"on_each_member's_sign": {"agree": 2, "disagree": 0}, "on_each_pair's_order": {"agree": 1, "disagree": 0}}, "all methods": {"on_each_member's_sign": {"agree": 2, "disagree": 0}, "on_each_pair's_order": {"agree": 1, "disagree": 0}}, "HSE06-D3(BJ) against r²SCAN+rVV10": {"on_each_member's_sign": {"agree": 2, "disagree": 0}, "on_each_pair's_order": {"agree": 1, "disagree": 0}, "mean_difference": 0.005, "mean_absolute_difference_as_percent_of_the_mean_size": 0.4, "mean_absolute_difference_in_changes_between_members_as_percent_of_their_mean_size": 3.4}, "rev-vdW-DF2 against r²SCAN+rVV10": {"on_each_member's_sign": {"agree": 2, "disagree": 0}, "on_each_pair's_order": {"agree": 1, "disagree": 0}, "mean_difference": -0.2, "mean_absolute_difference_as_percent_of_the_mean_size": 16.1, "mean_absolute_difference_in_changes_between_members_as_percent_of_their_mean_size": 0.0}, "RPBE against r²SCAN+rVV10": {"on_each_member's_sign": {"agree": 2, "disagree": 0}, "on_each_pair's_order": {"agree": 1, "disagree": 0}, "mean_difference": -0.15, "mean_absolute_difference_as_percent_of_the_mean_size": 12.0, "mean_absolute_difference_in_changes_between_members_as_percent_of_their_mean_size": 0.0}}}]}